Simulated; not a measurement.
{"formula": "TlInS", "space_group": "P2_1/m", "property": "optical response and colour of a metal", "method": {"name": "r²SCAN+rVV10", "program": "dft", "known_error": "In our tests on 21 metals, its reflectance near 633 nm missed the measured one by 4 percentage points in the median, but by 19 to 28 in copper, TiN and AuAl₂, and in an earlier test by 38 in VN."}, "notes": ["The spectrum is that of independent particles, without local fields or spin–orbit coupling. The free electrons' damping isn't calculated, but taken as 0.1 eV. The transitions between bands are smeared by 0.1 eV, and their lifetimes, which would smooth peaks and dips, are left out.", "A reflectance is a flat surface's at normal incidence, and the colour is that of its mirror reflection in daylight. They and ε are means over polarisations. The film is free-standing and has that mean ε, and the sunlight is AM1.5G. The sphere is far smaller than the wavelength, and a value for a range is a mean over photon energy. The dip is the lowest clear local minimum from 390 to 750 nm, and its place is only rough.", "Local fields would change ε most for light polarised perpendicular to its layers."], "caution": "Some of these results are doubtful; see the notes after them.", "values": {"unscreened_plasma_energy_of_free_electrons_eV": null, "polarisation_of_plasmon_and_onset": "none, as they are those of the mean ε", "lowest_plasmon_eV": null, "interband_onset_eV": 0.34, "reflectance_percent": {"450 nm": 39, "550 nm": 46, "633 nm": 46, "650 nm": 46}, "permittivity_at_633_nm": {"ε1": 11, "ε2": 18}, "dip_in_reflectance": {"wavelength_nm": 470, "reflectance_percent": 38}, "interband_ε2": {"0.5 eV": 3.6, "0.75 eV": 8.8, "1 eV": 10, "1.25 eV": 12, "1.5 eV": 15, "2 eV": 19, "3 eV": 13, "5 eV": 7.0}, "colour_CIELAB": {"L*": 73, "a*": 0, "b*": 7, "C*": 7}, "sunlight_absorbed_by_an_opaque_piece_percent": 55, "daylight_through_a_10_nm_film_percent": 27, "width_of_hyperbolic_range_eV": 0.0, "absorption_of_a_small_sphere_in_water_um2_per_um3": {"400 to 700 nm": 12, "700 to 1350 nm": 3.3}, "mean_interband_ε2_from_800_to_2500_nm": 10}, "structure": {"cell": {"a": 5.269, "b": 4.032, "c": 7.836, "beta": 92.46}, "sites": [["Tl", "2e", 0.2164, 0.25, 0.3848], ["In", "2e", 0.7995, 0.25, 0.0725], ["S", "2e", 0.497, 0.25, 0.7972]], "relaxed_in": "r²SCAN+rVV10", "starting_structure": "a calculated one from the Alexandria database"}, "ground_state": {"method": "r²SCAN+rVV10", "program": "dft", "energy_above_hull_meV_per_atom": 56, "magnetic_order": "none"}, "notes_on_the_results": {"notes": ["In this method it is a semimetal, whose few free carriers depend on how the Fermi level is smeared. Their plasma energy comes out about 0.1 eV, which is too rough to count as a value, and the plasmon gets none either.", "Up to 8 eV, the mean ε₂ of the transitions between bands has local peaks of 19 at 2.0 eV and 15 at 3.8 eV. It first reaches 1 at 0.34 eV.", "At 633 nm, by axis, ε is 6.1 + 11i at 41° from a, 12 + 21i along b and 15 + 23i at 39° from c. Depending on the polarisation, the reflectance runs from 38 to 51%, a contrast of 13 points.", "The absorption of a small sphere of it in water has no strong, clear peak between 0.5 and 5 eV, but rises to 78 μm² per μm³ by 5 eV. The sphere's plasmon needs ε₁ near −3.5 and a small ε₂.", "From 3.68 eV to 3.96 eV, ε₁ is negative for one polarisation and positive for another. But to count as hyperbolic it has to be larger in size than ε₂ in both, and no such range is 0.05 eV wide. Within that stretch it comes nearest at 3.82 eV, where ε is −2.7 + 16i at 40° from c and 2.6 + 15i at 42° from a.", "The remaining notes are on the crystal's structure and ground state.", "The ground state's bands, in r²SCAN+rVV10, touch or overlap only slightly, and that functional can close a real gap."]}, "run_times": {"this_property": ["r²SCAN+rVV10 single point with independent-particle optics (6 atoms, 196 k-points, 98-point k-mesh for the optics, 78 bands, k·p interpolation between the k-points): 51 s on 4 vCPUs (Intel Xeon)."]}}